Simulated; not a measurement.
{"formula": "AuCl", "space_group": "I4_1/amd", "property": "point defect", "of": {"defect": "interstitial Cu"}, "method": {"name": "r²SCAN+rVV10 supercell at one k-point, searched from several starting structures in PBEsol, corrected for its size, and set against HSE06's band edges", "program": "VASP 6.6.1, with our DFT code for the band edges and the permittivity, and pydefect 0.10.1 for the correction"}, "notes": ["Charges from +3 to −3 were calculated, in a supercell of 48 atoms whose images lie 10.9 Å apart. There, at one mean-value k-point, away from Γ, VASP relaxed 18 defect structures with PBEsol, and then, with r²SCAN+rVV10, the best at each charge that the defect held. A relaxation stops, often at its first step in the second functional, once it is predicted to gain under 4 meV more in the first or 8 meV in the second, and that gain is counted. One that runs out of steps may have up to 50 meV left. The size correction (after Kumagai and Oba) uses a static permittivity of 5.6 to 5.7 by axis.", "The band edges are HSE06's, by our DFT code, 2.1 eV apart. Aligned by the mean electrostatic potential, HSE06's valence-band top lies 0.41 eV below r²SCAN+rVV10's, and its conduction-band bottom 0.01 eV below r²SCAN+rVV10's, whose gap is 1.75 eV with the supercell's settings. These values leave out spin–orbit coupling, which narrows the ground state's gap by 0.36 eV. Unless it is said below, a deep level stays put while those edges move, so its depth changes by that edge's shift.", "Each charge's spin was chosen at a k-point that splits degenerate levels, and in PBEsol unless another came close there, so a higher one may be the true one. Only the nearest neighbours are listed, so longer bonds may be left out.", "The remaining notes are on the crystal's structure and ground state.", "In our tests on compounds of Rh, Ir, Pd, Pt or Au with oxygen or a halogen, the gap in r²SCAN+rVV10 was typically 30 to 50% narrower than HSE06's, which may itself be too wide.", "With spin–orbit coupling a gap in r²SCAN+rVV10 is usually too narrow, so it needn't be nearer the real one than the gap without."], "caution": "Some of these results are doubtful; see the notes after them.", "values": {"stable_charges": null, "transition_levels": null, "formation_energy_with_fermi_level_at_valence_band_top_eV": null, "formation_energy_with_fermi_level_in_mid_gap_eV": null}, "structure": {"origin_choice": 2, "cell": {"a": 6.723, "c": 8.588}, "sites": [["Au", "8c", 0, 0, 0], ["Cl", "8e", 0, 0.25, 0.1844]], "relaxed_in": "r²SCAN+rVV10", "starting_structure": "a calculated one from the Materials Project"}, "ground_state": {"method": "r²SCAN+rVV10", "program": "our DFT code", "energy_above_hull_meV_per_atom": 9, "magnetic_order": "none"}, "notes_on_the_results": {"notes": ["The defect's levels aren't settled, since at a charge of −1, −2 and −3 the whole cell rearranged. Started from the same rearrangement, the perfect supercell gains nothing that matters in PBEsol, so the rearrangement is the defect's own, and reaches too far for this cell.", "The study goes on without counting those runs of the defect, so none of the numbers below is settled. That leaves no calculated state at a charge of −2 and −3, though one there may be stable. It may lie far lower, so any formation energy below may be far too high, and any charge beyond those that were calculated is a guess. As the Fermi level rises through the gap, the defect's charge goes from +1 to 0, then −1. (+1/0) lies 0.99 eV above the valence-band top and 1.15 eV below the conduction-band bottom. (0/−1) lies 1.45 eV above the valence-band top and 0.69 eV below the conduction-band bottom. A missing state could only deepen the donor level.", "At a charge of +1, it has 1 Cl at 2.19 Å and 4 Au at 2.52 Å, and 2 Au atoms have moved 0.7 to 0.8 Å away from it. At a charge of 0, with one unpaired electron and 48% of the atoms' spin on one Cu and two Au, it has 3 Cl at 2.27 to 2.45 Å and 2 Au at 2.51 to 2.66 Å, and 2 Au atoms have moved 1.0 to 1.1 Å off their sites. At a charge of −1, it has 2 Cl at 2.33 Å and 2 Au at 2.43 Å, and 2 Au atoms have moved 1.0 Å off their sites.", "Formation energy, not settled: 2.81 eV with the Fermi level in mid-gap (1.82 eV at the valence-band top and 2.12 eV at the conduction-band bottom), with a chemical potential, counted from the element at 0 K, of −1.15 eV for Cu, in equilibrium with elemental Au, solid AuCl₂ from the Materials Project and solid CuCl₂ from the Materials Project. By these energies the crystal can't form from Cl₂ at 1000 K and 1 bar (−1.20 eV for Cl), so, of the growths that its competing phases allow, the one that needs the least of that gas is taken, whether or not it is the best. These energies put the crystal 9 meV per atom above its competing phases of other formulas, which is within the functional's error, so it is taken as level with them, which narrows the chemical potentials' range or fixes them.", "At a charge of +1 the defect can capture an electron from the conduction-band bottom, which frees 1.15 eV. Its luminescence isn't settled, since its levels aren't, so these numbers are only for information. The atoms then rearrange, by 46.1 amu^½ Å in mass-weighted distance, and give 0.69 eV to phonons, so the emission peaks at 0.46 eV. Of that relaxation, 0.02 eV is the correction for the cell's size, mostly for the ions' polarisation beyond it. The motion and its forces are only those within the cell. An atom moves by 1.5 Å or more, so that distance is too long if a like site lies nearer. By the forces that set off that motion, the phonons' mean energy is 10 meV, and so the Huang–Rhys factor is 66. That makes the band 0.20 eV wide at half its height in the cold, and 0.45 eV at 300 K. The two states' parabolas cross 0.08 eV up, which is the classical barrier to capture without light. Any error in HSE06's gap passes into these energies.", "At a charge of −1, −2 and −3 at least one starting structure didn't settle, or rearranged the whole cell, and is left out. Where Cu has a partly filled d or f shell, its levels are less sure, since r²SCAN misplaces such a shell.", "These further numbers aren't settled. States at a charge of −1, −2 and −3 aren't counted, since the whole cell rearranged. If they are counted, then by r²SCAN+rVV10's own states, at +1, 0, −1, −2 and −3, (0/−1) lies 0.92 eV below the conduction-band bottom, (−1/−3) lies 0.29 eV below the conduction-band bottom and the uncounted state at a charge of −2 misses being stable by 0.69 eV."], "on_the_method": {"known_error": "This sort of defect wasn't checked systematically, but donors' levels deeper than 0.1 eV were 0.4 eV from measured ones on average, and anion vacancies' 0.6 eV; formation energies were 0.5 eV off for Schottky and Frenkel pairs, nearly all in halides, and a like calculation of neutral oxygen vacancies was 0.8 eV off."}}, "run_times": {"this_property": ["Our DFT code, r²SCAN single point, 2 runs (8 atoms): 6 s (75 k-points) and 8 s (192 k-points) on 4 vCPUs (AMD EPYC).", "Our DFT code, r²SCAN single point with band energies, 2 runs (8 atoms, 75 k-points): 6 s (bands at 3 k-points) and 9 s (bands at 59 k-points) on 4 vCPUs (AMD EPYC).", "Our DFT code, HSE06 single point with band energies (8 atoms, 75 k-points, bands at 1 k-point): 33 s on 16 vCPUs (AMD EPYC).", "Our DFT code, r²SCAN single point with band energies (8 atoms, 5×5×5 k-mesh, bands at 4 k-points): 6 s on 4 vCPUs (AMD EPYC).", "Our DFT code, r²SCAN DFPT Γ-point phonons, permittivity and Born charges with their ground state (8 atoms, 72 k-points, 6×6×6 k-mesh for the density and further k-points of its own for the field's response): 42 s on 16 vCPUs (AMD EPYC).", "pydefect, finite-size charge corrections, 23 runs: 2 to 3 s each on 4 vCPUs, summing to 51 s.", "Its runs, timed or not, include those on the perfect crystal, and any on an element, but not those behind its hull of competing phases."]}}